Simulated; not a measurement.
{"formula": "Sr4SnSe5", "space_group": "I4", "property": "band gap under pressure", "method": {"name": "r²SCAN+rVV10, from cells of slightly less and more volume with the shape and atoms relaxed, at 0 K", "program": "dft", "known_error": "In our tests of r²SCAN on nine mostly stiff crystals without moments, the gap's dE/d ln V was on average 1.0 eV from the measured one and its dE/dP 7 meV per GPa, though a soft crystal's error per GPa can be many times that."}, "notes": ["The slopes leave out spin–orbit coupling, which can change them.", "The remaining notes are on the crystal's structure and ground state.", "The gap in r²SCAN+rVV10 is typically 20 to 30% too narrow, by our tests."], "structure": {"cell": {"a": 9.817, "c": 6.231}, "sites": [["Sr", "8c", 0.1011, 0.2995, 0], ["Sn", "2a", 0, 0, 0.4824], ["Se", "2a", 0, 0, 0.0397], ["Se", "8c", 0.0993, 0.2984, 0.4988]], "relaxed_in": "r²SCAN+rVV10", "starting_structure": "a calculated one from the Alexandria database"}, "values": {"gap_slope_with_pressure_meV_per_GPa": -112, "gap_slope_with_log_volume_eV": 5.04, "least_direct_gap_slope_with_log_volume_eV": 3.87, "hydrostatic_bulk_modulus_GPa": 44.9}, "ground_state": {"method": "r²SCAN+rVV10", "program": "dft", "energy_above_hull_meV_per_atom": 20, "band_gap_eV": 2.13, "band_gap_with_spin_orbit_eV": 2.12, "magnetic_order": "none"}, "notes_on_the_results": {"notes": ["With 2% less and more volume (steps of 0.02 in ln V), and the shape and atoms relaxed, the pressure changes by +0.94 and −0.86 GPa, which is a bulk modulus of 44.9 GPa. Each 1% of volume changes a by 0.32% and c by 0.36%.", "The r²SCAN+rVV10 gap changes by −104 meV when squeezed and by +98 meV when stretched, so dE/d ln V is 5.04 eV and dE/dP is −112.2 meV per GPa.", "The least direct gap changes by −79 meV when squeezed and by +75 meV when stretched, so its dE/d ln V is 3.87 eV and its dE/dP is −86.1 meV per GPa."]}, "run_times": {"this_property": ["r²SCAN+rVV10 relaxation in a fixed cell, 5 runs (10 atoms, 160 k-points): from 12 s (1 step) to 28 s (4 steps) on 16 vCPUs (AMD EPYC), summing to 1.8 min.", "r²SCAN+rVV10 single point with band energies, 3 runs (10 atoms, 32 k-points, bands at 39 k-points): 26 to 32 s each on 4 vCPUs (AMD EPYC), summing to 90 s.", "Together these used 35 vCPU-minutes."]}}